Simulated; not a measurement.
{"formula": "AgInGeSe4", "space_group": "I-4", "property": "surface energy and band edges", "of": {"face": "(1 1 0)", "terminations": ["Se, with AgGe at 0.23 Å beneath it as cut", "Se, with In at 0.17 Å beneath it as cut"]}, "method": {"name": "r²SCAN+rVV10 on a slab", "program": "dft"}, "notes": ["The cut breaks 2.2 Ag–Se (2.65 Å), 2.2 Ge–Se (2.37 Å) and 2.2 In–Se (2.61 Å) bonds per nm², for the two new faces together.", "The slab's two sides differ, so its energy and stress are their means, and any pair of numbers is in the order of the terminations.", "The slab is bare and stoichiometric. A learned potential (PET-OMat) chose its cut.", "The remaining notes are on the crystal's structure and ground state.", "r²SCAN+rVV10 puts Cu's and Ag's filled d levels too high, so such a compound's gap is typically 0.6 to 1.1 eV too narrow, and can close."], "caution": "Some of these results are doubtful; see the notes after them.", "values": {"mean_surface_energy_J_per_m2": null, "ionisation_energy_eV": null, "electron_affinity_eV": null}, "structure": {"cell": {"a": 5.772, "c": 10.904}, "sites": [["Ag", "2a", 0, 0, 0], ["In", "2c", 0, 0.5, 0.25], ["Ge", "2b", 0, 0, 0.5], ["Se", "8g", 0.2012, 0.2572, 0.6324]], "relaxed_in": "r²SCAN+rVV10", "starting_structure": "a calculated one from the Materials Project", "slab": {"atoms": 42, "thickness_A": 24.5, "surface_cell": {"a": 6.81, "b": 6.81, "gamma": 106.4}}}, "ground_state": {"method": "r²SCAN+rVV10", "program": "dft", "energy_above_hull_meV_per_atom": 0, "magnetic_order": "none"}, "notes_on_the_results": {"notes": ["As cut, the slab has an electric field inside, from a polar cut or from charge that passes between its sides, and it wasn't relaxed. Another termination of this face needn't have one. Such a field tilts a slab's levels, and makes its energy depend on its thickness. So its figures are unreliable, and none is given as a value."], "on_the_method": {"known_error": "None applies, since it gives no value."}}, "run_times": {"this_property": ["The learned potential PET-OMat, first guess at the structure, which DFT may not use (7 atoms): 10 s on 4 vCPUs (AMD EPYC).", "The learned potential PET-OMat, screening and relaxations of candidate slabs, 5 runs (at most 128 atoms): from 88 s (1 face) to 5.6 min (14 faces) on 16 vCPUs (AMD EPYC), summing to 13 min.", "r²SCAN+rVV10 single point, 28 runs: from 10 s (14 atoms, 44 k-points) to 11 min (112 atoms, 24 k-points, cell with vacuum) on 16 vCPUs (AMD EPYC), summing to 68 min.", "r²SCAN+rVV10 single point, 6 runs: from 11 s (7 atoms, 54 k-points) to 25 s (14 atoms, 36 k-points) on 4 vCPUs (AMD EPYC), summing to 96 s.", "r²SCAN+rVV10 relaxation in a fixed cell, 3 runs (cell with vacuum): from 4.8 min (56 atoms, 6 k-points, 17 steps) to 14 min (84 atoms, 18 k-points, 14 steps) on 16 vCPUs (AMD EPYC), summing to 24 min.", "r²SCAN+rVV10 single point with band energies, 2 runs (7 atoms, bands at 1 k-point): 9 s (4×4×4 k-mesh) and 9 s (75 k-points) on 4 vCPUs (AMD EPYC).", "HSE06 single point with band energies (7 atoms, 75 k-points, bands at 2 k-points): 25 s on 16 vCPUs (AMD EPYC).", "Together these used 28 vCPU-hours.", "These runs were for 9 cuts of its faces together."]}}